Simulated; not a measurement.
{"formula": "Cd4Te3S", "space_group": "Pmn2_1", "property": "spontaneous polarisation and its reversal", "method": {"name": "r²SCAN+rVV10, with a search for a non-polar structure from which the Berry phase could be followed, at 0 K", "program": "The DFT code, with our own scripts for that search", "known_error": "In our tests on eight crystals a second program repeated the reference's energy within about 4 meV per atom, but those references all had sound paths to their crystals, and lay less than 200 meV per atom above them."}, "notes": ["The reference was relaxed with its symmetry held, and is given with its own axes, origin and order of sites.", "The search went on to far references, which take a large shear, or a shift of over 1.2 Å for some atom or 0.56 Å as a root mean square.", "Of five far references that were found, DFT was given only the one that a learned potential, PET-OMat, chose after relaxing each itself. No value here is the potential's.", "References were sought only in the crystal's primitive cell. An antipolar order that needs a larger cell wasn't tried, and could lie far lower, even below the crystal.", "The values leave out spin–orbit coupling.", "The remaining notes are on the crystal's structure and ground state.", "The gap in r²SCAN+rVV10 is typically 20 to 30% too narrow, by our tests.", "With spin–orbit coupling a gap in r²SCAN+rVV10 is usually too narrow, so it needn't be nearer the real one than the gap without."], "caution": "Some of these results are doubtful; see the notes after them.", "structure": {"cell": {"a": 8.967, "b": 7.758, "c": 7.35}, "sites": [["Cd", "2a", 0, 0.1373, 0], ["Cd", "2a", 0, 0.8262, 0.4629], ["Cd", "4b", 0.2339, 0.6756, 0.0019], ["Te", "2a", 0, 0.1593, 0.6167], ["Te", "4b", 0.248, 0.3298, 0.1184], ["S", "2a", 0, 0.8284, 0.1166]], "relaxed_in": "r²SCAN+rVV10", "starting_structure": "a calculated one from the Alexandria database"}, "values": {"spontaneous_polarisation_μC_per_cm2": null, "switching_barrier_upper_bound_meV_per_atom": null, "polar_well_depth_upper_bound_meV_per_atom": null, "ideal_switching_field_upper_bound_MV_per_cm": null, "reference_energy_above_the_crystal_meV_per_atom": 128, "reference_structure": {"space_group": "Pmmn", "origin_choice": 2, "cell": {"a": 6.362, "b": 9.466, "c": 8.221}, "sites": [["Cd", "2a", 0.25, 0.25, 0.1785], ["Cd", "2b", 0.25, 0.75, 0.1309], ["Cd", "4e", 0.25, 0.5151, 0.6791], ["Te", "2a", 0.25, 0.25, 0.8417], ["Te", "4e", 0.25, 0.5077, 0.3335], ["S", "2b", 0.25, 0.75, 0.8254]]}}, "ground_state": {"method": "r²SCAN+rVV10", "program": "dft", "energy_above_hull_meV_per_atom": 14, "magnetic_order": "none"}, "notes_on_the_results": {"notes": ["No polarisation or barrier is given. The reference is a non-polar structure halfway to the reversed crystal, but it has no gap, or one under 0.15 eV, in r²SCAN+rVV10 (whose gaps are usually too narrow). Each atom is taken straight to a nearby place of its kind in the reversed copy, so routes on which a group turns far, and most on which layers slide, aren't tried.", "With no path to it, a reference this high says little of how firmly the crystal is polar, and no depth is given for the polar well.", "A far one, in space group I4/mmm, lies 128 meV per atom above the crystal. It gives no polarisation, since it has no gap, or one under 0.15 eV, in r²SCAN+rVV10 (whose gaps are usually too narrow).", "The remaining notes are on the crystal's structure and ground state.", "The ground state's band edges weren't searched for again with spin–orbit coupling, so its gap with that may be too wide."]}, "run_times": {"this_property": ["r²SCAN+rVV10 relaxation, 4 runs (16 atoms): from 14 s (54 k-points, 4 steps) to 21 s (3×3×3 k-mesh, 11 steps) on 16 vCPUs (AMD EPYC), summing to 72 s.", "r²SCAN+rVV10 single point (16 atoms, 72 k-points): 34 s on 4 vCPUs (AMD EPYC).", "r²SCAN+rVV10 single point, 2 runs (16 atoms): 8 s (216 k-points) and 20 s (200 k-points) on 16 vCPUs (AMD EPYC).", "r²SCAN+rVV10 single point with band energies, 3 runs (16 atoms, 96 k-points): from 11 s (bands at 22 k-points) to 31 s (bands at 115 k-points) on 16 vCPUs (AMD EPYC), summing to 55 s.", "The learned potential PET-OMat, screening of polarisation-switching paths (16 atoms, 5 paths): 31 s on 4 vCPUs (AMD EPYC).", "Together these used 46 vCPU-minutes."]}}